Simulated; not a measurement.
{"formula": "Sc3Cu2Ge4", "space_group": "C2/m", "property": "electric field gradients and quadrupole couplings", "method": {"name": "r²SCAN", "program": "dft", "known_error": "In our tests on 74 crystals, 83 quadrupole couplings of various elements lay typically 10% from the measured ones, and within 25% four times in five, though small ones can be far off."}, "notes": ["The gradients are for atoms at rest. Vzz is the tensor's principal value of largest size. A coupling is the size of eQVzz/h, for the isotope's tabulated quadrupole moment Q (Stone, IAEA, INDC(NDS)-0833, 2021). A site's number counts its element's sites in the structure's order."], "structure": {"cell": {"a": 10.361, "b": 4, "c": 7.767, "beta": 107.92}, "sites": [["Sc", "2a", 0, 0, 0], ["Sc", "4i", 0.3738, 0, 0.306], ["Cu", "4i", 0.305, 0, 0.6242], ["Ge", "4i", 0.0726, 0, 0.3906], ["Ge", "4i", 0.2959, 0, 0.9296]], "relaxed_in": "r²SCAN", "starting_structure": "a calculated one from the Alexandria database"}, "values": {"sites": {"Sc1": {"Vzz_1e21_V_per_m2": -0.8, "asymmetry": 0.59, "isotope": "45Sc", "quadrupole_coupling_size_MHz": 4.24, "highest_NQR_line_MHz": 0.875}, "Sc2": {"Vzz_1e21_V_per_m2": 0.91, "asymmetry": 0.58, "isotope": "45Sc", "quadrupole_coupling_size_MHz": 4.83, "highest_NQR_line_MHz": 1.0}, "Cu": {"Vzz_1e21_V_per_m2": 1.25, "asymmetry": 0.05, "Vzz_axis": "towards a neighbouring Ge", "isotope": "63Cu", "quadrupole_coupling_size_MHz": 6.63, "highest_NQR_line_MHz": 3.31}, "Ge1": {"Vzz_1e21_V_per_m2": 10.2, "asymmetry": 0.37, "isotope": "73Ge", "quadrupole_coupling_size_MHz": 48.5, "highest_NQR_line_MHz": 7.99}, "Ge2": {"Vzz_1e21_V_per_m2": -12.5, "asymmetry": 0.07, "isotope": "73Ge", "quadrupole_coupling_size_MHz": 59.1, "highest_NQR_line_MHz": 9.84}}}, "ground_state": {"method": "r²SCAN", "program": "dft", "energy_above_hull_meV_per_atom": 39, "magnetic_order": "none"}, "notes_on_the_results": {"notes": ["By Löwdin's projections, Cu's d orbitals hold 9.70 electrons, and dxy + dx²−y² − (dxz + dyz)/2 − dz² is 0.00, with z along the axis of Vzz. These counts move charge from anions to cations, so they compare only between sites with like neighbours, and to about 0.03 electron. A positive imbalance makes Vzz more positive, but uneven p orbitals, which aren't counted, often outweigh it.", "At Sc1, Sc2, Ge1 and Ge2, a coarser mesh of k-points may change the gradient by up to a quarter, or by 0.04 × 10²¹ V/m² where it is small."]}, "run_times": {"this_property": ["r²SCAN single point with electric field gradients, 2 runs (9 atoms): 24 s (1,280 k-points) and 45 s (2,880 k-points) on 16 vCPUs (AMD EPYC).", "r²SCAN single point (9 atoms, 675 k-points): 18 s on 16 vCPUs (AMD EPYC).", "Together these used 23 vCPU-minutes."]}}